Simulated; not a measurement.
{"material": "amorphous Ta₆₅Ni₃₅", "nominal_atomic_percent": {"Ni": 35.0, "Ta": 65.0}, "how_its_cells_were_made": "The learned potential PET-MAD-S 1.6 cooled 6 melts of about 100 atoms (starting temperature 2400 to 2800 K) at 19 to 22 K/ps, with its pressure corrected to DFT's, to 45% of their starting temperature, and then to 300 K in a few ps. VASP, in r²SCAN at one k-point, without spin, then relaxed each glass's atoms and volume at 0 K. So fast a quench leaves more disorder than a real glass has, and the composition may really crystallise or unmix.", "cell": "Number 1 of 6. One cell's values scatter about the glass's.", "atoms_in_the_cell": {"Ni": 35, "Ta": 64}, "structure": {"method": "A learned potential's quench, relaxed in r²SCAN by VASP.", "cubic_cell_side_angstrom": 11.568, "positions_angstrom": {"Ni": [[5.09, 4.52, 5.08], [0.1, 10.71, 4.2], [5.65, 7.6, 2.17], [2.76, 7.71, 10.54], [7.38, 0.75, 8.65], [6.03, 2.1, 10.17], [1.46, 2.28, 6.53], [10.92, 11.32, 8.38], [9.22, 1.78, 7.59], [0.32, 9.44, 1.94], [7.44, 8.77, 10.09], [8.7, 11.25, 6.91], [4.41, 7.92, 6.73], [3.67, 6.11, 2.99], [2.31, 7.18, 8.0], [9.09, 9.93, 8.97], [0.58, 0.29, 1.62], [8.07, 1.74, 0.25], [0.69, 8.38, 11.51], [11.34, 10.71, 10.99], [10.48, 4.8, 8.97], [2.5, 4.05, 5.24], [9.45, 0.54, 10.1], [10.53, 4.29, 2.47], [2.19, 0.02, 5.54], [3.61, 8.61, 4.35], [7.17, 4.09, 0.04], [7.92, 5.14, 9.15], [10.39, 5.94, 4.2], [4.98, 0.96, 8.06], [2.19, 5.47, 0.72], [1.32, 5.2, 3.31], [9.15, 6.77, 6.24], [1.64, 7.63, 3.33], [9.75, 8.48, 2.38]], "Ta": [[0.38, 6.55, 9.96], [5.7, 2.01, 1.29], [2.33, 10.34, 3.1], [10.52, 2.03, 0.27], [7.35, 0.36, 2.79], [3.09, 2.67, 8.79], [9.72, 8.23, 11.37], [7.49, 9.14, 1.65], [8.7, 2.0, 5.13], [9.71, 10.88, 1.26], [3.6, 3.26, 11.51], [9.25, 7.27, 8.77], [5.42, 7.22, 8.97], [8.68, 6.18, 1.98], [3.0, 5.4, 9.71], [4.65, 5.96, 0.27], [1.04, 3.22, 1.67], [7.18, 11.12, 11.21], [9.47, 4.29, 6.95], [0.83, 3.86, 10.54], [9.76, 5.08, 11.32], [4.26, 10.47, 6.37], [1.94, 0.1, 8.03], [1.67, 1.68, 3.94], [11.13, 0.67, 5.98], [3.31, 9.42, 8.84], [8.94, 10.42, 4.35], [5.6, 4.42, 9.55], [4.34, 0.32, 10.51], [2.3, 10.23, 0.02], [11.56, 6.55, 1.59], [11.44, 2.22, 8.53], [2.36, 6.52, 5.44], [7.94, 4.8, 4.66], [5.97, 9.66, 4.1], [11.41, 3.67, 4.87], [7.24, 6.63, 11.19], [3.64, 3.53, 2.96], [6.13, 4.95, 2.39], [1.23, 4.58, 7.61], [4.93, 10.58, 1.57], [3.0, 1.08, 1.48], [8.55, 2.87, 9.66], [4.46, 0.55, 3.81], [5.09, 8.9, 11.08], [10.47, 1.35, 3.2], [6.56, 3.0, 7.22], [11.19, 8.27, 4.29], [6.07, 10.25, 8.63], [4.13, 5.1, 7.21], [6.21, 2.63, 4.14], [8.08, 7.66, 4.26], [5.38, 6.87, 4.66], [6.54, 0.31, 5.88], [0.29, 9.11, 9.02], [10.19, 9.36, 6.67], [6.85, 5.96, 6.98], [3.12, 8.05, 1.5], [1.65, 9.24, 6.24], [1.46, 1.16, 10.67], [7.27, 8.85, 6.61], [8.38, 3.14, 2.28], [3.94, 2.13, 6.04], [11.49, 6.89, 6.91]]}}, "density": {"method": "The volume that VASP's r²SCAN gave after the learned potential's quench.", "known_error": "Against 31 measured amorphous metals it was 3% high on average, and its root-mean-square error in a change was 9%.", "g_per_cm3": 14.6}, "resistivity": {"method": "Calculated by the Kubo–Greenwood formula, in r²SCAN without spin, by our plane-wave PAW DFT code, at 500 eV on a shifted 3×3×3 mesh. The formula's delta function is broadened to a half-width of 0.1 eV at 1/e of its height. The conductivity is averaged over the axes. The structure is VASP's relaxed one, with no thermal motion, so the temperature enters only by the Fermi function. Spin–orbit coupling, localisation beyond the cell, and a real sample's impurities, voids and surfaces are left out.", "known_error": "It narrowly missed our bar on 93 measured amorphous metals with under 40% of Mn, Fe and Co. It was about 10% low on average, and the root-mean-square error of the logarithm was 26% (32% among films), against 53% for one constant. By a split made afterwards, the 71 that are based on transition metals give 21% against 28%, with 83% of clearly different pairs in the right order, where our bar is 85%. All ten that measure over 300 µΩ cm came out at 0.4 to 0.7 of that. Only one of the 93 held nitrogen, and none was a boride or phosphide of an early transition metal.", "cautions": ["Some of these results are doubtful; see the notes after them."], "at_300_k_microohm_cm": 169.0, "at_other_broadenings_microohm_cm": {"0.05 eV": 182.0, "0.2 eV": 161.0, "0.4 eV": 150.0}, "notes_on_the_results": {"cautions": ["In this cell, the program found no broadening at which the conductivity is level at 300 K.", "Among the checked alloys that were calculated at 100 to 200 µΩ cm, one constant did as well as this method (22%), so a small difference from another such alloy may not be real."]}}, "density_of_states": {"method": "Our sums over the same levels, in r²SCAN without spin, by our plane-wave PAW DFT code, each broadened by exp(−x²/s²) with s = 0.15 eV, and counting both spins.", "known_error": "It wasn't checked against measurements. A measured Sommerfeld coefficient is larger than the bare one, by the electrons' coupling to vibrations and spins.", "at_the_fermi_level_per_ev_and_atom": 0.8}, "run_times": ["r²SCAN ground state and Kubo–Greenwood sums in our DFT code (99 atoms): 428 s on 16 vCPUs (AMD EPYC)."]}